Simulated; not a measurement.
{"formula": "K2ZrGe2O7", "space_group": "C2/c", "property": "Seebeck coefficient against doping and temperature", "of": {"carriers": "holes"}, "method": {"name": "Boltzmann equation at a constant relaxation time, on r²SCAN's bands with spin–orbit coupling", "program": "The DFT code and BoltzTraP2 26.3.1", "known_error": "In our only tests with gaps over 1 eV in r²SCAN, on three oxides and TiCoSb, whose gaps reach 2.2 eV, it fell short of all 14 measured coefficients, typically by a third. Our checks add no k-points between the lines that a note describes, so a value can occasionally be off by several times what they show, above all where many bands cross near an edge, as in a supercell."}, "notes": ["Each mass is that of one parabolic band with as many holes and the same conductivity or Seebeck coefficient.", "The values without an axis are for grains of all orientations side by side. In so low a symmetry the axes are the conductivity's principal ones, which are found anew at each doping and temperature.", "While one sign of carrier conducts, the coefficient depends on how the relaxation time changes with energy, and not on its length. The second set of values has scattering in proportion to the density of states, which in doped crystals missed measurements by more, nearly always falling short, and sometimes had the wrong sign.", "Doping only moves the Fermi level in the static crystal's bands, which is crude at 10²¹ per cm³. Phonon drag and polarons are left out, and whether the crystal can be so doped or so heated isn't calculated.", "The remaining notes are on the crystal's structure and ground state.", "The gap in r²SCAN is typically 20 to 30% too narrow, by our tests."], "caution": "Some of these results are doubtful; see the notes after them.", "structure": {"cell": {"a": 9.992, "b": 5.56, "c": 12.964, "beta": 105.21}, "sites": [["K", "8f", 0.1502, 0.2088, 0.6795], ["Zr", "4c", 0.25, 0.25, 0], ["Ge", "8f", 0.0363, 0.2811, 0.3781], ["O", "4e", 0, 0.1391, 0.25], ["O", "8f", 0.1221, 0.4488, 0.8716], ["O", "8f", 0.1268, 0.3404, 0.1022], ["O", "8f", 0.1319, 0.0599, 0.4587]], "relaxed_in": "r²SCAN", "starting_structure": "a measured one from the Crystallography Open Database"}, "values": {"net_doping_per_cm3": [1e+18, 1e+19, 1e+20, 1e+21], "seebeck_coefficient_microvolt_per_K": {"300 K": [709, 511, 316, 142], "600 K": [798, 600, 402, 210], "900 K": [845, 647, 449, 253]}, "seebeck_coefficient_with_scattering_by_density_of_states_microvolt_per_K": {"300 K": [647, 449, 254, 82], "600 K": [742, 543, 346, 156], "900 K": [796, 598, 400, 206]}, "seebeck_coefficient_by_axis_microvolt_per_K": {"best conducting": {"300 K": [710, 512, 316, 137], "600 K": [791, 592, 395, 201], "900 K": [836, 638, 440, 244]}, "second": {"300 K": [724, 526, 333, 169], "600 K": [818, 620, 422, 228], "900 K": [857, 658, 460, 263]}, "third": {"300 K": [674, 475, 278, 93], "600 K": [780, 582, 385, 201], "900 K": [null, null, null, null]}}, "conductivity_over_relaxation_time_1e18_per_ohm_m_s": {"300 K": [0.0057, 0.057, 0.56, 4.7], "600 K": [0.0038, 0.038, 0.37, 3.4], "900 K": [0.0027, 0.027, 0.27, 2.6]}, "conductivity_over_relaxation_time_by_axis_1e18_per_ohm_m_s": {"best conducting": {"300 K": [0.01, 0.1, 0.99, 8.4], "600 K": [0.0065, 0.065, 0.64, 5.8], "900 K": [0.0045, 0.045, 0.45, 4.2]}, "second": {"300 K": [0.0047, 0.047, 0.46, 4.2], "600 K": [0.0037, 0.037, 0.36, 3.5], "900 K": [0.0029, 0.029, 0.29, 2.7]}, "third": {"300 K": [0.0023, 0.023, 0.22, 1.5], "600 K": [0.0012, 0.012, 0.11, 0.95], "900 K": [null, null, null, null]}}, "fermi_level_below_the_valence_band_top_eV": {"300 K": [-0.15, -0.09, -0.03, 0.04], "600 K": [-0.37, -0.25, -0.13, 0.0], "900 K": [-0.61, -0.43, -0.26, -0.07]}, "conductivity_mass_in_electron_masses": {"300 K": [4.9, 5.0, 5.1, 6.0], "600 K": [7.5, 7.5, 7.6, 8.3], "900 K": [10, 10, 10, 11]}, "seebeck_mass_in_electron_masses": {"300 K": [5.3, 5.3, 5.4, 5.6], "600 K": [5.3, 5.3, 5.3, 5.2], "900 K": [5.1, 5.1, 5.1, 5.0]}, "highest_power_factor_over_relaxation_time_1e10_W_per_m_K2_s": {"300 K": 9.5, "600 K": 15, "900 K": 16}, "doping_at_that_power_factor_per_cm3": {"300 K": 8e+20, "600 K": 1e+21, "900 K": 1e+21}, "seebeck_coefficient_at_that_power_factor_microvolt_per_K": {"300 K": 154, "600 K": 210, "900 K": 253}, "gap_of_these_bands_eV": 4.82}, "ground_state": {"method": "r²SCAN", "program": "dft", "energy_above_hull_meV_per_atom": 0, "magnetic_order": "none"}, "notes_on_the_results": {"notes": ["The bands have a gap of 4.82 eV, against a gap of 4.82 eV without spin–orbit coupling.", "The sums count the calculated bands' states within 1.2 eV of the band edges, with BoltzTraP2's limit on the Fermi function's argument (fd._FD_XMAX) set to 60. For the second set, our script finds the mean squared velocity at each energy in bins of 0.005 meV, on up to eight randomly shifted k-meshes.", "BoltzTraP2 interpolated the bands from 563 k-points that symmetry leaves distinct, and misses further points near the edges by about 2 meV. The crystal's lattice planes lie up to 12.5 Å apart, so each k-point near a band edge was put on a line of 16 across the zone, at right angles to those planes. As a check, the sums were repeated with lines of half as many, and with a Fourier series that is smoother from one line to the next, each time with other random shifts. That changes the given tables of Seebeck coefficients and conductivities by 5% or less, with a coefficient's size taken as at least 86 μV/K and at most 500. Any that it changes by over 5%, or doesn't give, is null, as is an axis's coefficient wherever its conductivity is. So is any mass or power factor that rests on one, or itself changes by over 10%, or whose best doping isn't settled.", "The highest power factor is sought among the dopings of 10¹⁷ to 10²¹ per cm³ that give the coefficient the carriers' own sign, and leave the Fermi level within 0.5 eV of the gap. At 600 and 900 K it is still rising at one of those limits."]}, "run_times": {"this_property": ["r²SCAN+SOC single point with band energies, 3 runs (24 atoms, 32 k-points): from 23 s (bands at 40 k-points) to 62 s (bands at 67 k-points) on 16 vCPUs, summing to 1.8 min.", "r²SCAN+SOC single point with band energies, 3 runs (24 atoms, 32 k-points, bands at 150 k-points): 98 s to 3.5 min each on 16 vCPUs (Intel Xeon), summing to 8.3 min.", "BoltzTraP2, band interpolation and Boltzmann transport, 3 runs (24 atoms, 24 bands): from 46 s (287 irreducible k-points) to 81 s (563 irreducible k-points) on 4 vCPUs (AMD EPYC), summing to 3.1 min.", "Together these used 2.9 vCPU-hours."]}}